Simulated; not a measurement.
{"formula": "IrWO6", "space_group": "P2_1/c", "property": "Mössbauer parameters", "of": {"nucleus": "193Ir"}, "method": {"name": "r²SCAN", "program": "dft", "known_error": "These runs use the DFT code's usual PAW data, as the ground state did."}, "notes": ["The hyperfine field rests on the calculated magnetic order, leaves out its orbital and dipolar parts, which can be as large, and isn't given as a value. It has hardly been tested at this nucleus, and may be several times off.", "Spin–orbit coupling is left out, which can move the gradients at and beside Ir and W. In our tests it moved some heavy elements' by next to nothing, and Bi's in Bi₂Se₃ by over half.", "The gradients are those of the magnetic state, whose order, uneven filling of the orbitals or slight distortion can give a site a gradient or an asymmetry that the structure's symmetry forbids.", "The gradient at Ir depends on how its open d shell is filled, which spin–orbit coupling, left out here, can change. In our tests on four salts of Fe with nearly degenerate d orbitals, the splittings were mostly 1.6 to 3 times too large.", "The remaining notes are on the crystal's structure and ground state.", "Without a U, r²SCAN can turn an insulating oxide or halide with moments into a metal.", "The magnetic orders were compared without spin–orbit coupling, which is strong on Ir, and can change which is lowest.", "r²SCAN can give a metal moments that are too large, or that the real one lacks, and can choose the wrong order."], "structure": {"cell": {"a": 5.217, "b": 5.268, "c": 9.097, "beta": 125}, "sites": [["Ir", "2a", 0, 0, 0], ["W", "2d", 0.5, 0, 0.5], ["O", "4e", 0.1821, 0.2118, 0.4724], ["O", "4e", 0.3046, 0.0077, 0.2494], ["O", "4e", 0.2613, 0.7106, 0.4722]], "relaxed_in": "r²SCAN", "starting_structure": "a calculated one from the Alexandria database"}, "values": {"sites": {"Ir": {"isomer_shift_mm_per_s": 0.77, "quadrupole_splitting_mm_per_s": -0.1, "Vzz_1e21_V_per_m2": -0.6, "asymmetry": 0.72, "Vzz_axis": "at 24° to its shortest bond (to O)", "contact_hyperfine_field_T": null}}}, "ground_state": {"method": "r²SCAN", "program": "dft", "energy_above_hull_meV_per_atom": 113, "magnetic_order": "antiferromagnetic"}, "notes_on_the_results": {"notes": ["The parameters are for atoms at rest. Velocities are for the γ ray of 73 keV. The splitting has the sign of eQVzz, for the ground level's tabulated quadrupole moment Q of +751 mb (Stone, IAEA, INDC(NDS)-0833, 2021).", "At Ir, a coarser mesh of k-points changes the quadrupole splitting by 0.01 mm/s.", "At Ir the calculation gives a contact hyperfine field of size 56.2 T.", "By Löwdin's projections in the DFT code, Ir's d orbitals hold 6.51 electrons, and dxy + dx²−y² − (dxz + dyz)/2 − dz² is −0.01, with z along the axis of Vzz. These counts move charge from anions to cations, so they compare only between sites with like neighbours, and to about 0.03 electron. A positive imbalance makes Vzz more positive, but uneven p orbitals, which aren't counted, often outweigh it.", "The isomer shift is against Ir metal, from the density at the nucleus by a straight line that is fitted to the measured shifts of 7 sites. So few sites make the known error itself unsure, and five of them are complex ions, which we calculated in salts of our own choice.", "The remaining notes are on the crystal's structure and ground state.", "Spin–orbit coupling takes the ground state's density of states at the Fermi level from 0.15 to 0.20 per eV per atom."]}, "run_times": {"this_property": ["r²SCAN single point with electric field gradients (16 atoms, 864 k-points, spin-polarised): 80 s on 16 vCPUs (Intel Xeon).", "r²SCAN single point with electric field gradients on a coarser k-mesh as a check (16 atoms, 420 k-points, spin-polarised): 87 s on 16 vCPUs (Intel Xeon).", "r²SCAN single point (16 atoms, 420 k-points, spin-polarised): 65 s on 16 vCPUs (AMD EPYC).", "Together these used 62 vCPU-minutes."]}}